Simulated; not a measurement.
{"formula": "ScIn(AsO4)2", "space_group": "I-4m2", "property": "spin–orbit splittings at the band edges", "method": {"name": "r²SCAN with spin–orbit coupling", "program": "dft", "known_error": "In our tests on 11 semiconductors with no atom heavier than tellurium, r²SCAN's split-off energies were typically 5% under the measured ones (in Carrier and Wei, arXiv:cond-mat/0403409), while its gaps are usually too narrow, and its spin splittings have had only one test against measurement (Sakano et al., arXiv:1205.3005)."}, "notes": ["The bands, and so the gap, were made self-consistent with spin–orbit coupling, with no atom moved.", "Coordinates of k are in the reciprocal axes of the conventional cell.", "The remaining notes are on the crystal's structure and ground state.", "The gap in r²SCAN is typically 20 to 30% too narrow, by our tests."], "values": {"r²SCAN_gap_without_the_coupling_eV": 3.68, "r²SCAN_gap_with_the_coupling_eV": 3.68, "valence_top_at": "near k = (0, 0, 0.17)", "conduction_bottom_at": "Γ", "valence_spin_splitting_meV": 0, "conduction_spin_splitting_meV": 0, "conduction_spin_splitting_coefficient_α_eV_Å": "under 0.05"}, "structure": {"cell": {"a": 6.783, "c": 6.158}, "sites": [["Sc", "2a", 0, 0, 0], ["In", "2c", 0, 0.5, 0.25], ["As", "2b", 0, 0, 0.5], ["As", "2d", 0, 0.5, 0.75], ["O", "8i", 0.1831, 0, 0.6855], ["O", "8i", 0.3123, 0, 0.0701]], "relaxed_in": "r²SCAN", "starting_structure": "a calculated one from the Alexandria database"}, "ground_state": {"method": "r²SCAN", "program": "dft", "energy_above_hull_meV_per_atom": 15, "magnetic_order": "none"}, "notes_on_the_results": {"notes": ["Without the coupling, neither edge is a threefold level that lies clear of the other bands, so no split-off energy is given.", "Spins at the valence edge: the band's two branches lie within 1 meV of each other. The edge lies 0.170 Å⁻¹ from Γ, where time reversal makes them meet, and 2.4 meV higher than the band there. That is more than the splitting, so the edge has been moved by something else, and no linear coefficient describes it.", "Spins at the conduction edge: the band's two branches lie within 1 meV of each other. Near Γ they have no splitting that is linear in k, or one with a coefficient under 0.05 eV Å."]}, "run_times": {"this_property": ["r²SCAN+SOC single point with band energies (12 atoms, 4×4×4 k-mesh, with a search for the band edges over many further k-points): 14 s on 16 vCPUs (AMD EPYC)."]}}